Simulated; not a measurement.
{"material": "amorphous SiO₂/largely crystalline HfO₂ with an oxide layer of 50% In and 50% Nb, at 10.9×10¹⁴ cations/cm²", "family": "thinner and thicker dipole layers between amorphous silica and largely crystalline hafnia", "design": {"dopant": "Nb", "codopant": "In", "share": 50, "cations": 12}, "added_cations_1e14_per_cm2": {"In": 5.44, "Nb": 5.44}, "method": "Learned potentials made this structure. NEP89 quenched the two films, and PET-MAD relaxed them, and then, with every mass set to 25 u, melted the middle of the stack at 5000 K, held it at 3200 K for 4.5 ps, cooled it to 1400 K in 9 ps and then to 100 K, and relaxed it. r²SCAN at 500 eV (PAW, Γ point, dipole correction) then relaxed it for up to 12 steps, towards 0.12 eV/Å. Atoms tagged 0 stayed where the potentials put them, and those tagged 2 moved as one body. The undoped stacks' and crystalline oxides' values were calculated beforehand in the DFT code, with the same PAW files. A threshold shift is the vacuum step of a blank, which is the same stack with a layer of HfO₂, less this stack's. The blank's layer has as many cations as this one. What HSE06 adds to the blank is taken from a blank with eight. No cell was tested for whether bonds still join the silica to the hafnia.", "check_against_measurements": "At this dose the method failed its check. With La, Al and Y, mean shifts from the blank were 0.37 V off, where predicting no shift gives 0.29, though the three came out in the measured order. From the stack with no layer, which wasn't the check's zero, they were 0.20 V off. The measured values were interpolated or scaled from other doses, and the other elements and quantities are unchecked at this one. No measured shift was compared for In. No measured shift was compared for Nb.", "limits": "There is no silicon channel, gate metal or fixed charge, and the layer was put at the interface by hand. The potentials have no explicit long-range electrostatics. PET-MAD's energies favour large dipoles more than r²SCAN's do, so it probably exaggerates differences between layers. The slab's free faces can set its gap. The melt's height is fixed by an assumed volume for each oxide, which the added thickness mostly repeats.", "note": "This is one small glass. Its step scatters from glass to glass by 0.6 to 1.2 V, depending on the layer, so only the mean of many is a prediction. A state's shares are as the DFT code divides it among the atoms, and another division would give other shares.", "zero_of_the_shifts": "The blank only adds HfO₂ to HfO₂, which should shift nothing, yet its vacuum step lies 0.41 ± 0.05 V from that of the stack with no layer, for an unknown cause. So the zero of these shifts is unsure by about that much, and those from the blank were mostly more negative than the measured ones. This layer's mean shift is negative from the blank and positive from the stack with no layer, so the calculation doesn't show which way it moves a threshold.", "threshold_shift_of_all_cells_V": {"mean": -0.185, "standard_error": 0.071, "cells": 127, "mean_from_the_stack_with_no_layer": 0.226}, "r2SCAN": {"vacuum_step_hafnia_less_silica_eV": -2.009, "slab_gap_eV": 3.025, "highest_filled_state_shares": {"O": 0.95, "Si": 0.04, "Hf": 0.0, "In": 0.01, "Nb": 0.0}, "lowest_empty_state_shares": {"O": 0.33, "Si": 0.01, "Hf": 0.03, "In": 0.03, "Nb": 0.6}, "threshold_shift_V": 0.353, "largest_force_left_eV_per_angstrom": 0.055, "dopants": {"In": {"effective_coordination_number": 4.45, "oxygen_bond_angstrom": 2.109, "share_of_its_oxygens_on_Si": 0.52, "share_of_its_oxygens_on_Hf": 0.13}, "Nb": {"effective_coordination_number": 4.27, "oxygen_bond_angstrom": 1.896, "share_of_its_oxygens_on_Si": 0.17, "share_of_its_oxygens_on_Hf": 0.42}}, "Si_O_Si_bridges": 40, "oxygens_on_one_Si": 16, "O_O_bonds": 0}, "structure_from_the_learned_potentials": {"cell_angstrom": [10.5, 10.5, 31.0], "elements": "O Si O O Si O O O O O O O Si Si O O Si Si O O Si O O O O O O Si Si O Si Si O Si Si Si O Si O O O Si Si O O O O O Si Si O O Si Si O O O O O O Si O O O O Si O O O O Si O O O O Hf O O Hf O O O O O O O Hf O O O O O O Hf O O O O Hf O O O Hf Hf O O Hf Hf O O O O O O O O Hf O Hf O Hf Hf O Hf O Hf O Hf O Hf Hf O Hf O O Hf O Hf Hf O O Hf O Hf O In O O O In O O O O O O O O Nb O O O O Nb O In O O Nb O In O O In In Nb Nb O O Nb", "tags": "111010100010011100000100100111111011000101011111000100100001010010110010122222112211112221212122112212111122211111121222122221212111212122211211111111111111111111111111111111111111", "positions_angstrom": [[0.867, 8.329, 17.508], [9.522, 4.343, 13.979], [8.639, 1.933, 11.863], [10.174, 3.996, 5.351], [9.932, 6.979, 13.179], [6.128, 1.006, 5.829], [2.408, 2.809, 9.931], [4.032, 7.667, 8.452], [0.287, 7.834, 7.667], [8.171, 8.088, 8.016], [4.617, 4.171, 10.53], [9.475, 1.37, 5.742], [5.433, 10.312, 6.723], [3.178, 4.201, 9.695], [9.788, 8.827, 10.006], [0.489, 6.843, 11.955], [9.619, 8.668, 8.417], [2.504, 10.096, 6.985], [2.319, 4.42, 5.729], [2.261, 8.677, 6.183], [0.765, 8.012, 6.122], [6.806, 7.367, 9.997], [1.303, 0.606, 6.612], [10.314, 9.224, 5.512], [7.151, 9.829, 11.341], [5.412, 8.695, 6.406], [7.575, 3.194, 5.653], [8.84, 9.3, 14.742], [6.95, 7.382, 13.486], [6.824, 5.75, 17.047], [6.157, 8.567, 10.917], [5.808, 3.211, 11.034], [9.843, 3.853, 9.963], [4.936, 7.294, 7.148], [7.871, 5.842, 18.314], [8.786, 3.445, 11.156], [6.409, 2.52, 7.955], [6.594, 1.3, 9.016], [6.242, 6.45, 7.595], [2.325, 5.45, 10.356], [8.523, 5.543, 8.575], [2.047, 6.693, 11.411], [10.264, 0.127, 6.396], [5.685, 1.742, 10.307], [5.995, 6.404, 14.399], [7.26, 3.903, 10.772], [8.318, 6.838, 12.789], [5.866, 7.864, 12.378], [9.132, 2.937, 6.059], [0.816, 5.0, 5.983], [6.099, 10.469, 8.206], [4.723, 9.158, 10.365], [6.217, 2.586, 6.33], [9.75, 4.507, 8.449], [9.999, 8.412, 13.969], [9.269, 3.171, 7.664], [0.504, 5.069, 7.581], [4.152, 6.164, 6.272], [0.719, 6.55, 5.419], [3.109, 6.235, 16.126], [3.755, 4.588, 6.502], [3.003, 6.565, 12.685], [2.544, 9.824, 8.577], [3.454, 4.271, 8.066], [2.348, 8.046, 10.528], [7.463, 6.754, 8.588], [10.212, 5.786, 14.27], [9.437, 4.284, 12.371], [3.888, 0.28, 6.582], [4.923, 3.544, 6.004], [3.392, 8.706, 9.498], [9.679, 10.195, 7.859], [6.643, 7.596, 21.652], [2.696, 2.39, 23.629], [10.471, 2.382, 23.824], [4.1, 7.631, 24.119], [2.729, 0.633, 25.58], [7.98, 0.634, 25.58], [0.141, 4.148, 19.352], [9.17, 0.526, 21.889], [10.464, 5.878, 23.828], [7.974, 4.132, 25.595], [1.497, 3.204, 18.201], [1.439, 4.07, 20.982], [3.516, 1.918, 19.792], [1.436, 7.403, 21.183], [9.347, 4.129, 24.119], [2.724, 4.13, 25.59], [0.29, 0.627, 25.639], [3.022, 0.104, 17.332], [2.688, 5.876, 23.632], [1.394, 0.761, 21.472], [7.938, 5.876, 23.634], [8.166, 6.077, 21.463], [7.947, 2.392, 23.634], [10.471, 9.376, 23.82], [3.985, 9.309, 20.128], [3.874, 7.599, 21.976], [1.438, 2.381, 25.211], [7.977, 7.629, 25.585], [8.771, 7.212, 18.156], [5.536, 7.636, 25.649], [5.164, 7.539, 20.201], [2.463, 9.244, 21.455], [5.629, 0.792, 14.541], [3.914, 5.892, 20.044], [4.1, 4.133, 24.119], [6.689, 2.384, 25.216], [5.217, 9.381, 23.827], [4.858, 4.067, 14.76], [6.692, 0.662, 21.433], [1.482, 5.974, 18.746], [9.795, 5.9, 20.191], [6.872, 3.002, 20.095], [3.938, 0.906, 12.638], [0.286, 7.63, 25.644], [3.261, 2.408, 17.826], [5.54, 0.633, 25.642], [9.352, 7.627, 24.116], [5.533, 4.132, 25.648], [10.416, 0.45, 20.109], [4.106, 0.634, 24.115], [2.725, 7.629, 25.586], [6.684, 5.882, 25.219], [5.222, 2.385, 23.826], [8.12, 2.316, 21.498], [5.214, 5.884, 23.833], [7.783, 9.312, 21.436], [2.695, 9.38, 23.631], [2.626, 5.757, 21.506], [0.238, 7.602, 19.35], [6.473, 9.269, 19.689], [1.437, 9.377, 25.211], [0.969, 0.179, 15.222], [7.947, 9.38, 23.632], [2.65, 2.417, 21.54], [0.283, 4.128, 25.645], [9.357, 0.629, 24.114], [6.687, 9.381, 25.213], [3.958, 0.686, 21.968], [8.75, 4.173, 22.016], [1.433, 5.876, 25.215], [1.22, 9.391, 19.848], [5.097, 0.492, 20.206], [0.568, 0.71, 11.856], [3.898, 6.979, 14.39], [10.19, 3.078, 14.656], [8.662, 4.371, 18.346], [8.124, 1.22, 9.402], [6.859, 0.843, 12.814], [5.425, 1.52, 18.314], [6.054, 9.696, 16.907], [7.396, 8.571, 14.5], [9.135, 9.539, 16.303], [8.672, 0.21, 13.904], [3.973, 8.954, 15.079], [6.821, 3.058, 16.505], [2.501, 2.88, 13.346], [1.158, 10.084, 16.958], [6.982, 6.061, 19.7], [4.558, 7.328, 18.184], [4.105, 4.216, 17.782], [5.777, 2.776, 12.63], [3.339, 5.961, 17.927], [9.146, 7.736, 22.012], [7.871, 9.259, 17.948], [8.099, 0.977, 18.395], [7.945, 4.459, 14.477], [4.674, 10.359, 15.977], [0.31, 0.717, 18.117], [2.381, 1.595, 11.499], [3.79, 4.061, 22.066], [3.752, 1.852, 15.813], [10.49, 1.309, 13.759], [9.289, 0.172, 10.687], [6.448, 4.644, 15.517], [4.123, 2.339, 13.948], [9.163, 9.287, 19.821], [9.754, 2.452, 20.163], [7.101, 2.453, 18.292]]}, "structure_after_r2SCAN": {"cell_angstrom": [10.5, 10.5, 31.0], "elements": "O Si O O Si O O O O O O O Si Si O O Si Si O O Si O O O O O O Si Si O Si Si O Si Si Si O Si O O O Si Si O O O O O Si Si O O Si Si O O O O O O Si O O O O Si O O O O Si O O O O Hf O O Hf O O O O O O O Hf O O O O O O Hf O O O O Hf O O O Hf Hf O O Hf Hf O O O O O O O O Hf O Hf O Hf Hf O Hf O Hf O Hf O Hf Hf O Hf O O Hf O Hf Hf O O Hf O Hf O In O O O In O O O O O O O O Nb O O O O Nb O In O O Nb O In O O In In Nb Nb O O Nb", "tags": "111010100010011100000100100111111011000101011111000100100001010010110010122222112211112221212122112212111122211111121222122221212111212122211211111111111111111111111111111111111111", "positions_angstrom": [[0.815, 8.031, 17.177], [9.51, 4.276, 13.924], [8.622, 1.913, 11.848], [10.174, 3.996, 5.351], [9.888, 6.87, 13.03], [6.128, 1.006, 5.829], [2.41, 2.726, 9.811], [4.032, 7.667, 8.452], [0.287, 7.834, 7.667], [8.171, 8.088, 8.016], [4.568, 4.132, 10.537], [9.475, 1.37, 5.742], [5.433, 10.312, 6.723], [3.152, 4.139, 9.654], [9.788, 8.779, 10.004], [0.448, 6.699, 11.826], [9.619, 8.668, 8.417], [2.504, 10.096, 6.985], [2.319, 4.42, 5.729], [2.261, 8.677, 6.183], [0.765, 8.012, 6.122], [6.778, 7.359, 9.978], [1.303, 0.606, 6.612], [10.314, 9.224, 5.512], [7.128, 9.812, 11.267], [5.412, 8.695, 6.406], [7.575, 3.194, 5.653], [8.874, 9.213, 14.54], [6.938, 7.291, 13.357], [6.63, 5.5, 16.752], [6.118, 8.566, 10.867], [5.793, 3.2, 11.013], [9.839, 3.833, 9.942], [4.936, 7.294, 7.148], [7.74, 5.581, 17.961], [8.784, 3.411, 11.121], [6.409, 2.52, 7.955], [6.594, 1.3, 9.016], [6.242, 6.45, 7.595], [2.238, 5.37, 10.218], [8.523, 5.543, 8.575], [1.996, 6.592, 11.279], [10.264, 0.127, 6.396], [5.678, 1.732, 10.291], [5.975, 6.266, 14.204], [7.249, 3.895, 10.78], [8.277, 6.728, 12.625], [5.832, 7.861, 12.321], [9.132, 2.937, 6.059], [0.816, 5.0, 5.983], [6.099, 10.469, 8.206], [4.678, 9.162, 10.353], [6.217, 2.586, 6.33], [9.75, 4.507, 8.449], [9.992, 8.343, 13.721], [9.269, 3.171, 7.664], [0.504, 5.069, 7.581], [4.152, 6.164, 6.272], [0.719, 6.55, 5.419], [2.929, 6.004, 15.816], [3.755, 4.588, 6.502], [2.99, 6.373, 12.501], [2.544, 9.824, 8.577], [3.454, 4.271, 8.066], [2.311, 7.987, 10.473], [7.463, 6.754, 8.588], [10.131, 5.752, 14.212], [9.517, 4.211, 12.317], [3.888, 0.28, 6.582], [4.923, 3.544, 6.004], [3.366, 8.684, 9.484], [9.679, 10.195, 7.859], [6.455, 7.307, 21.29], [2.482, 2.091, 23.237], [10.257, 2.083, 23.431], [3.887, 7.332, 23.727], [2.515, 0.334, 25.188], [7.766, 0.335, 25.188], [-0.046, 3.876, 18.971], [8.958, 0.239, 21.508], [10.25, 5.579, 23.436], [7.76, 3.834, 25.202], [1.326, 2.996, 17.811], [1.248, 3.768, 20.613], [3.358, 1.637, 19.427], [1.26, 7.118, 20.814], [9.134, 3.83, 23.727], [2.511, 3.831, 25.197], [0.076, 0.328, 25.246], [2.9, -0.152, 17.046], [2.474, 5.577, 23.24], [1.194, 0.502, 21.096], [7.724, 5.577, 23.241], [7.991, 5.793, 21.086], [7.733, 2.093, 23.241], [10.257, 9.078, 23.428], [3.79, 9.004, 19.733], [3.683, 7.31, 21.596], [1.224, 2.082, 24.819], [7.763, 7.33, 25.192], [8.641, 6.942, 17.76], [5.322, 7.337, 25.257], [4.984, 7.247, 19.831], [2.292, 8.971, 21.08], [5.532, 0.668, 14.374], [3.761, 5.588, 19.691], [3.887, 3.834, 23.726], [6.475, 2.085, 24.824], [5.003, 9.082, 23.435], [4.646, 3.987, 14.54], [6.491, 0.397, 21.029], [1.321, 5.681, 18.441], [9.613, 5.62, 19.819], [6.706, 2.767, 19.685], [3.937, 0.822, 12.4], [0.072, 7.331, 25.252], [3.064, 2.168, 17.488], [5.326, 0.334, 25.249], [9.138, 7.328, 23.724], [5.32, 3.834, 25.255], [10.222, 0.175, 19.745], [3.892, 0.335, 23.723], [2.511, 7.33, 25.194], [6.47, 5.583, 24.827], [5.008, 2.086, 23.434], [7.927, 2.04, 21.095], [5.0, 5.585, 23.44], [7.585, 9.027, 21.06], [2.481, 9.081, 23.238], [2.426, 5.461, 21.109], [0.09, 7.321, 18.978], [6.286, 8.98, 19.336], [1.223, 9.078, 24.819], [0.94, -0.008, 14.946], [7.733, 9.081, 23.239], [2.458, 2.134, 21.154], [0.069, 3.829, 25.253], [9.144, 0.33, 23.721], [6.473, 9.082, 24.821], [3.749, 0.355, 21.575], [8.558, 3.882, 21.632], [1.219, 5.578, 24.823], [1.021, 9.112, 19.514], [4.901, 0.181, 19.811], [0.52, 0.629, 11.72], [3.882, 6.809, 14.187], [10.171, 3.025, 14.642], [8.525, 4.117, 17.951], [8.125, 1.246, 9.394], [6.863, 0.812, 12.742], [5.275, 1.194, 17.922], [5.956, 9.393, 16.588], [7.438, 8.444, 14.383], [9.206, 9.373, 16.114], [8.679, 0.159, 13.793], [3.856, 8.8, 14.793], [6.658, 2.808, 16.151], [2.312, 2.615, 13.194], [1.027, 9.82, 16.654], [6.845, 5.794, 19.333], [4.391, 7.039, 17.833], [3.957, 3.943, 17.452], [5.751, 2.738, 12.6], [3.162, 5.67, 17.592], [8.956, 7.455, 21.624], [7.746, 8.992, 17.6], [7.972, 0.705, 18.07], [7.901, 4.32, 14.289], [4.564, 10.158, 15.747], [0.253, 0.508, 17.815], [2.339, 1.404, 11.269], [3.598, 3.766, 21.678], [3.595, 1.637, 15.548], [10.519, 1.325, 13.614], [9.247, 0.123, 10.636], [6.32, 4.44, 15.217], [4.003, 2.201, 13.742], [8.975, 9.002, 19.45], [9.577, 2.185, 19.8], [6.934, 2.157, 17.911]]}, "run_times": ["melt and quench of 2 cells with the learned potential PET-MAD, 64 runs (180 atoms): 2,372 to 5,645 s each on 4 vCPUs (AMD EPYC, Intel Xeon).", "r²SCAN relaxation, 128 runs (180 atoms): 135 to 1,018 s each on 16 vCPUs (AMD EPYC, Intel Xeon).", "HSE06 single point, 4 runs (180 atoms): 771 to 895 s each on 16 vCPUs (AMD EPYC)."]}